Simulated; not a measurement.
{"formula": "K4Nb2S11", "space_group": "Pca2_1", "property": "relaxed structure and ground state", "method": {"name": "r²SCAN", "program": "VASP 6.6.1", "in_general": "The crystal is relaxed with density functional theory in VASP, a plane-wave PAW code, using r²SCAN, a meta-GGA functional, with spin. DFT starts from a learned potential's guess (PET-MAD or PET-OMat) where that lies near the starting structure, and from the starting structure too where the guess goes far. A few collinear magnetic orders are tried wherever a moment survives, and the relaxation keeps the starting symmetry unless such an order lowers it. All this is at 0 K, for perfectly ordered crystals, without zero-point energy, spin–orbit coupling, a Hubbard U or long-range dispersion forces. VASP gives the energies, forces and stresses, and our own optimiser moves the atoms and the cell, with the stress corrected for the finite cutoff."}, "structure": {"cell": {"a": 13.284, "b": 7.484, "c": 18.089}, "sites": [["K", "4a", 0.0377, 0.2137, 0], ["K", "4a", 0.0881, 0.1833, 0.2959], ["K", "4a", 0.2129, 0.7983, 0.1493], ["K", "4a", 0.2263, 0.6576, 0.8966], ["Nb", "4a", 0.0609, 0.2599, 0.7437], ["Nb", "4a", 0.1198, 0.2021, 0.5564], ["S", "4a", 0.0191, 0.4711, 0.6422], ["S", "4a", 0.0198, 0.0275, 0.649], ["S", "4a", 0.046, 0.7586, 1.0007], ["S", "4a", 0.0641, 0.3979, 0.451], ["S", "4a", 0.0843, 0.7461, 0.306], ["S", "4a", 0.0994, 0.5796, 0.7294], ["S", "4a", 0.1601, 0.0155, 0.7985], ["S", "4a", 0.1797, 0.2582, 0.8513], ["S", "4a", 0.1873, 0.9724, 0.4947], ["S", "4a", 0.2375, 0.4076, 0.0732], ["S", "4a", 0.2429, 0.2308, 0.6601]], "relaxed_in": "r²SCAN", "starting_structure": "a measured one from the Crystallography Open Database", "before_relaxation": {"space_group": "Pca2_1", "cell": {"a": 13.107, "b": 7.471, "c": 17.966}, "sites": [["K", "4a", 0.0452, 0.2098, 0], ["K", "4a", 0.0868, 0.179, 0.2975], ["K", "4a", 0.2196, 0.805, 0.1467], ["K", "4a", 0.2297, 0.6535, 0.8939], ["Nb", "4a", 0.0589, 0.259, 0.7413], ["Nb", "4a", 0.1165, 0.2082, 0.5527], ["S", "4a", 0.0139, 0.4718, 0.6401], ["S", "4a", 0.019, 0.0261, 0.6455], ["S", "4a", 0.0513, 0.7569, 0.9962], ["S", "4a", 0.0571, 0.4064, 0.4484], ["S", "4a", 0.084, 0.744, 0.3036], ["S", "4a", 0.0963, 0.5806, 0.7279], ["S", "4a", 0.1587, 0.0143, 0.7973], ["S", "4a", 0.179, 0.2597, 0.8488], ["S", "4a", 0.1853, 0.9848, 0.4884], ["S", "4a", 0.2408, 0.4174, 0.0695], ["S", "4a", 0.2427, 0.2385, 0.656]]}}, "values": {"volume_Å3_per_atom": 26.45, "density_g_per_cm3": 2.57, "formation_energy_eV_per_atom": -1.083, "cohesive_energy_eV_per_atom": 3.93, "band_gap_eV": 1.66, "least_direct_gap_eV": 1.66, "magnetic_order": "none"}, "measured": ["Measured at 293 K: a = 13.107 Å, b = 7.471 Å and c = 17.966 Å (European Journal of Solid State and Inorganic Chemistry 33, 527, 1996; COD 4030817). The relaxed volume is 2.2% larger. In the measured cell, the relaxed fractional coordinates put every atom within 0.12 Å of its measured place."], "notes_on_the_results": {"notes": ["Relaxed K₄Nb₂S₁₁: space group Pca2_1, 68 atoms in the primitive cell, 26.45 Å³ per atom, 2.57 g/cm³", "Neighbours: K1 has 8 S at 3.30 to 3.88 Å and 1 Nb at 3.89 Å [3 more S at 4.08 to 4.11 Å]. K2 has 8 S at 3.25 to 3.62 Å [3 more S at 4.06 to 4.14 Å]. K3 has 10 S at 3.25 to 3.94 Å [2 more S at 4.29 to 4.32 Å]. K4 has 8 S at 3.07 to 3.70 Å [1 more S at 4.00 Å]. Nb1 and Nb2 have 7 S (6 at 2.24 to 2.52 and 1 at 2.86 to 2.87 Å) [distorted NbS₇ pentagonal bipyramid]. S1 and S11 have 1 S at 2.07 Å, 2 Nb (1 at 2.48 to 2.50 and 1 at 2.86 to 2.87 Å) and 2 K at 3.30 to 3.69 Å. S2 has 2 Nb at 2.50 and 2.51 Å (89° apart) and 4 K (3 at 3.33 to 3.41 and 1 at 3.94 Å). S3, S4, S6 and S8 have 1 S at 2.07 to 2.08 Å, 1 Nb at 2.44 to 2.52 Å (S–S–Nb 63 to 67°) and 3 K at 3.14 to 3.54 Å. S5 has 1 Nb at 2.24 Å and 4 K (3 at 3.07 to 3.33 and 1 at 3.88 Å). S7 has 1 S at 2.07 Å, 1 Nb at 2.46 Å (S–S–Nb 66°) and 4 K (1 at 3.33, 2 at 3.57 and 1 at 3.62 Å). S9 has 1 Nb at 2.24 Å and 3 K (1 at 3.16, 1 at 3.30 and 1 at 3.36 Å). S10 has 1 S at 2.07 Å, 1 Nb at 2.46 Å (S–S–Nb 66°) and 3 K (1 at 3.25, 1 at 3.30 and 1 at 3.70 Å). The shortest Nb–Nb distance is 3.50 Å.", "Formation energy: −1.083 eV per atom, from bcc K (space group Im-3m), bcc Nb (space group Im-3m) and orthorhombic S₈ (space group Fddd).", "Magnetism: no moments survive from a start with parallel spins.", "Band gap (r²SCAN): 1.66 eV, direct, at the zone-boundary point k = (0, 0.5, 0). The conduction bands are as low at a point near k = (0.22, 0.5, 0), to within 0.01 eV. Here k is in the reciprocal axes of the conventional cell."]}, "run_times": {"this_calculation": ["The learned potential PET-MAD, first guess at the structure, which DFT may not use (68 atoms): 13 s on 4 vCPUs (Intel Xeon).", "VASP, r²SCAN single point, 2 runs (68 atoms): 21 min (12 k-points) and 26 min (4 k-points, spin-polarised, light settings) on 16 vCPUs.", "The learned potential PET-OMat, finite-difference Hessian to precondition DFT's relaxation (68 atoms): 17 s on 4 vCPUs (Intel Xeon).", "VASP, r²SCAN relaxation (68 atoms, 4 k-points, 4 steps): 65 min on 16 vCPUs (Intel Xeon).", "VASP, r²SCAN single point with band energies (68 atoms, 6 k-points, bands at 55 k-points): 3.4 h on 16 vCPUs (AMD EPYC).", "Together these used 84 vCPU-hours."]}}